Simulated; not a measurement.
{"formula": "Li4GdBiO6", "space_group": "C2", "property": "orbital make-up of the electronic states", "method": {"name": "r²SCAN, with Löwdin's projections of the states", "program": "our DFT code", "known_error": "In our tests on 61 crystals, our DFT code and VASP agreed within 0.05 eV on a centre and 1 point on a share nine times in ten, but another choice of orbitals often changes a share by 10 to 60% of itself, and typically moves a centre by 0.1 eV, or by 0.3 for an early metal's d and 0.7 for a metal's p."}, "notes": ["Our DFT code projects the states on free atoms' orbitals, made orthogonal by Löwdin's method, and our own script averages over energy, so counts and shares are approximate.", "A shell's centre is the mean energy of the middle 80% of its filled states, over all its element's atoms, and its marks are the means around their 10% and 90% points. Its count includes its share of the bonds, so a formally empty shell has one too.", "What a shell has below the lowest energy that is counted, as in the 2s bands of N, O and F, is left out, so its count can be short.", "r²SCAN puts Gd's filled 4f states about 3 eV too high, and its empty ones too low.", "Energies are from the valence-band top, and states are counted down to −12 eV, or −17 for Bi 6s. A shell may have gaps between its marks, so its centre is a mean and needn't be a level. Weight in a distant band can pull a mark far out, and the centre too.", "The shares of the highest filled and the lowest empty state are means over any states that are degenerate with them. Those within 0.3 eV can differ, since a flatter band nearby can outweigh that state.", "The rest of the states lies in shells that aren't named, such as most elements' outer s, or in no orbital, as between the atoms. Most metals' empty p shells aren't projected on, so their neighbours' counts and shares take in part of that weight.", "The d shell of Gd is wide enough to take in part of the neighbours' states, so its weight in the filled states can be too high.", "These states are calculated without spin–orbit coupling, which would split Bi 6p and Gd 4f.", "The remaining notes are on the crystal's structure and ground state.", "The gap in r²SCAN is typically 20 to 30% too narrow, by our tests.", "r²SCAN can choose the wrong magnetic order, or give one to a crystal that really has none."], "caution": "The crystal's structure or ground state is in some doubt; see the notes after the results.", "values": {"filled_shells": {"Gd 5d": {"electrons_per_atom": 1.2, "centre_eV": -2.36, "lower_mark_eV": -4.3, "upper_mark_eV": -1.0}, "Gd 4f": {"electrons_per_atom": 7.1, "centre_eV": -1.86, "lower_mark_eV": -2.2, "upper_mark_eV": -0.9}, "Bi 6s": {"electrons_per_atom": 1.0, "centre_eV": -8.32, "lower_mark_eV": -8.9, "upper_mark_eV": -8.3}, "Bi 6p": {"electrons_per_atom": 1.1, "centre_eV": -3.67, "lower_mark_eV": -3.9, "upper_mark_eV": -2.8}, "O 2p": {"electrons_per_atom": 5.1, "centre_eV": -1.55, "lower_mark_eV": -3.6, "upper_mark_eV": -0.4}}, "shares_within_0.3_eV_of_the_valence_band_top_percent": {"O 2p": 88, "Gd 4f": 9, "Gd 5d": 1, "the rest": 2}, "shares_within_0.3_eV_of_the_conduction_band_bottom_percent": {"O 2p": 46, "Bi 6s": 21, "Gd 5d": 4, "the rest": 28}, "shares_of_the_highest_filled_state_percent": {"O 2p": 92, "Gd 4f": 6, "the rest": 1}, "shares_of_the_lowest_empty_state_percent": {"O 2p": 42, "Bi 6s": 19, "Gd 5d": 5, "the rest": 34}, "other_spins_edge_below_the_valence_band_top_eV": 0.16, "other_spins_edge_above_the_conduction_band_bottom_eV": 0.04, "top_and_bottom_have_opposite_spins": false}, "structure": {"cell": {"a": 5.507, "b": 9.858, "c": 5.277, "beta": 107.15}, "sites": [["Li", "2a", 0, 0, 0], ["Li", "2a", 0, 0.3081, 0], ["Li", "2a", 0, 0.5912, 0], ["Li", "2b", 0, 0.1298, 0.5], ["Gd", "2b", 0, 0.7888, 0.5], ["Bi", "2b", 0, 0.4563, 0.5], ["O", "4c", 0.2138, 0.3004, 0.7374], ["O", "4c", 0.2415, 0.4579, 0.2546], ["O", "4c", 0.2262, 0.6098, 0.7404]], "relaxed_in": "r²SCAN", "starting_structure": "a calculated one from the Open Quantum Materials Database"}, "ground_state": {"method": "r²SCAN", "program": "our DFT code", "energy_above_hull_meV_per_atom": 56, "magnetic_order": "ferromagnetic", "kind_of_order_is_decided_in_this_method": false}, "notes_on_the_results": {"notes": ["The remaining notes are on the crystal's structure and ground state.", "The magnetic order is undecided, since the lowest states are too close to rank with confidence.", "The gap depends on the order: in r²SCAN and on the same k-points, another state, with opposed spins and no net moment, has a gap that is 0.05 eV wider."]}, "run_times": {"this_property": ["Our DFT code, r²SCAN single point with density of states (12 atoms, 180 k-points, 1,584-point k-mesh for the density of states, spin-polarised): 2.3 min on 16 vCPUs (Intel Xeon)."]}}